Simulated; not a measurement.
{"formula": "TiFeAs", "space_group": "Pnma", "property": "magnetic ground state among collinear orders", "method": {"name": "r²SCAN", "program": "dft", "known_error": "On metals of V to Ni other than oxides and halides in our tests, it told rightly whether a magnet has a net moment or is an antiferromagnet in 82 of 96, made strong magnets' net moments 14% too large on average, and gave moments to 13 of 22 that have no magnetic order. Its competing phases and elements may have used any of our builds. Put on one zero, their energies agreed within 0.13 meV per atom in nine of ten, but about one magnetic run in fifty ended in another state."}, "notes": ["The moments are spins alone, and a site's is that within a sphere whose radius is about 0.4 of its atom's shortest bond.", "r²SCAN puts the magnetic metals Cr, Fe and Co too low in energy beside many of their compounds, so one that has been made can seem unstable, most of all where that element is among its competing phases.", "Plain r²SCAN's moments in the antiferromagnetic metals that we tested were about right where the measured ones are large, but 1 to 2 μB too high where those are about 2 μB or less. Plain r²SCAN also gives moments, small or large, to many metals that have no magnetic order."], "caution": "Some of these results are doubtful; see the notes after them.", "values": {"magnetic_order": "antiferromagnetic", "kind_of_order_is_decided_in_this_method": true, "net_moment_μB_per_formula_unit": 0.0, "site_moments_μB": {"Ti": [0.07, -0.07], "Fe": [2.5, -2.5]}, "list_of_orders": [{"order": "the ground state's order (spins opposed in none of the Fe–Fe pairs at 2.54 Å, all at 4.36 Å, all at 5.59 Å and 2/3 at 5.63 Å)", "energy_meV_per_magnetic_atom": -28}, {"order": "spins opposed in none of the Fe–Fe pairs at 2.54 Å, half at 4.36 Å, half at 5.59 Å and 1/3 at 5.63 Å", "energy_meV_per_magnetic_atom": -12.7}, {"order": "parallel spins", "energy_meV_per_magnetic_atom": 0}, {"order": "spins opposed in half of the Fe–Fe pairs at 2.54 Å, none at 4.36 Å, all at 5.59 Å and 5/6 at 5.63 Å", "energy_meV_per_magnetic_atom": 78}, {"order": "spins opposed in all of the Fe–Fe pairs at 2.54 Å, all at 4.36 Å, all at 5.59 Å and all at 5.63 Å", "energy_meV_per_magnetic_atom": 143}]}, "structure": {"cell": {"a": 6.328, "b": 3.553, "c": 7.541}, "sites": [["Ti", "4c", 0.0441, 0.25, 0.1658], ["Fe", "4c", 0.1296, 0.25, 0.5584], ["As", "4c", 0.2512, 0.25, 0.863]], "relaxed_in": "r²SCAN", "starting_structure": "a calculated one from the Open Quantum Materials Database"}, "ground_state": {"method": "r²SCAN", "program": "dft", "energy_above_hull_meV_per_atom": 38}, "notes_on_the_results": {"notes": ["By their coarse meshes of k-points, the list's energies can be several meV off.", "Another structure of this formula, one from the Materials Project in space group P-62m, lies 10 meV per atom below the crystal.", "Spins are parallel out to 3.55 Å, and opposed in all of the Fe–Fe pairs at 4.28 Å and in all at 4.44 Å. The spins form (100) layers 1.6 Å apart, two up and two down.", "This is the lowest state found from 18 collinear starts. The list's distances and energies, per Fe, are from rougher runs with fewer k-points, on the structure relaxed from parallel spins. With the two compared states relaxed and with the full k-points, this state lies 39 meV per Fe below parallel spins. The list leaves out further states, from +84 up."]}}